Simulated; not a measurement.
{"subject": "A step of wet etching: the Ge–Ge bond of Ge(GeH₃)₃–GeH₃, attacked in water by H₂O₂ with HF, as an oxidant, with 3 further water molecules", "context": "The cluster is a free molecule that stands for one site of germanium, with no lattice to hold it. The etchant is met in mixtures of HF and H₂O₂. Clusters and etchants are crossed systematically, so this needn't be a workable etch, and one step's rate isn't a film's etch rate.", "cluster_smiles": "[GeH3][Ge:1]([GeH3])([GeH3])[GeH3:2]", "etchant_smiles": "[OH:3][OH:4].F", "numbered_atoms": "1 is the centre, 2 leaves it, and 3 or an atom like it attacks, and parts from 4. Protons on N, O, S and halogens are free to move, so the names are of the starting forms.", "total_charge": 0, "method": {"search": "A learned potential (OrbMol-v2), with a correction for the solvent that we fitted to DFT, searched at random for the complexes, intermediates and saddles, with protons passing directly or by way of the other molecules. It kept only paths on which the named etchant breaks the named bond, though a water may bind the centre too, and which leave the cluster's other bonds whole. So an attack by another of the molecules, on another bond or on a capping group may be faster. Most of that search ran on a quicker network that we taught to copy the potential, which then refined the lowest. A further search sought only a 1,2-shift, in which the oxidant's O binds one end of the bond, and the other end moves on to it as the oxidant splits. All structures are closed shells, so no path by way of radicals, or of the solid's own electrons and holes, was searched.", "structures_and_vibrations": "B3LYP-D4 in PySCF, in a C-PCM continuum of water with SMD's radii (but at least 2 Å for metals), then converged the lowest candidates, followed each saddle downhill to both its ends by relaxations in short steps, and gave the vibrations, by differences of its forces. Its basis is def2-SVP on H to F, and def2-TZVP on heavier atoms without the main groups' f functions, with diffuse functions on N, chalcogens and halogens. Every structure, vibration and energy here is from DFT or beyond. ", "energies": "Final energies are single points by PySCF, in the def2-TZVPD basis with density fitting, in SMD's continuum of water at 25 °C, with SMD18's radii for Br and I and at least 2 Å for each metal. Elements past Kr have def2's scalar-relativistic core potentials, and there is no other relativity, no spin–orbit coupling and no counterpoise correction. The second continuum is C-PCM, with 1.2 times the van der Waals radii (1.32 Å for H, and at least 2.4 Å for metals) and no surface tensions. The values in a vacuum are on the same structures. There most ions with two or more negative charges don't bind their last electrons, which only the basis holds in.", "charges_and_bond_orders": "Charges, Wiberg's bond orders (both in intrinsic atomic orbitals) and frontier levels are ωB97M-V's in SMD. Atoms are numbered by their lines in that point's own structure, and angles are in degrees.", "free_energies": "A free energy adds to each method's energy the zero-point and thermal terms of a rigid rotor and harmonic oscillator, with Grimme's free-rotor entropy for soft modes, at 1 mol/L. Each state is the lowest arrangement that was found for it, with no symmetry number or entropy of conformers, so values are for one bond. Changes of conformer and of hydrogen bonds, the moves of protons away from an intermediate's centre or within the reactants' and products' complexes, and a metal's uptake of water are all taken to be fast.", "barriers_and_rates": "The barrier is the largest rise in free energy along the path, from the separate reactants, their complex, or any intermediate that is reached before that rise's top. B3LYP-D4, with estimated thermal terms, judges which minima off the path are so reached. But where such a minimum seemed deep enough to raise the barrier, and its way in lay within about 30 kJ/mol of that top, ωB97M-V at 25 °C settles it for all methods. Every method's barrier is along the path that is lowest by ωB97M-V, which needn't be its own lowest. Rates are Eyring's, with no tunnelling or recrossing. The continuum is that of pure water at 25 °C at every temperature, which is a rough stand-in for a hot or concentrated bath, and its own entropy is counted in the energy. Bringing molecules together costs a gas's entropy here, so a barrier from the separate reactants probably grows too fast with temperature, by roughly 15 kJ/mol in 100 K, and these rates give no reliable activation energy."}, "known_errors": "These calculations missed their check against measurements, in every method. On 31 measured rates of molecules in water, ωB97M-V's barriers are 13 kJ/mol (17%) off on average, which is over a hundredfold in rate. It orders 49 of 53 clearly different pairs of molecules' rates rightly, but its differences are about as far off as the measured ones are large. Against 19 etch rates of Si, Ge and their compounds, each taken as one site's barrier, it's 27 kJ/mol (30%) off, and orders only 16 of 21 clear pairs rightly, so it doesn't predict selectivities. Its 22 activation energies are 30 kJ/mol (51%) too low on average. No molecule tested an oxidation, fluoride's attack on Si, or any bond of Si or Ge but Si–O, and nothing tested HfO₂, ZrO₂, a low-k film or any III–V compound but AlN. For bonds of Ge, ωB97M-V rightly makes SiGe slower than Si in TMAH, but with a barrier 40 kJ/mol (46%) too high. That of Ge in H₂O₂ is 57 (83%) too high, which wrongly makes it slower than Si there, though it really etches far faster. In our oxidations by peroxides, ωB97M-V is on average 14 kJ/mol (about 12% of the barrier) above CCSD(T) at 100 highest saddles whose O–O is over 1.7 Å, by up to 49, but on average level with it at 292 shorter ones. So a barrier with a long O–O is probably too high, and its choice between two mechanisms with unlike O–O lengths is unreliable. The products' complex is the lowest oxidised form that was found, which may lie further steps beyond the last saddle. In our own tests, three new searches in place of the one, with an earlier and less thorough way of following them up, moved 102 barriers by 4 kJ/mol (6%) on average, 13 of them by over 10, and by at most 26. Converging and vibrating the structures again in a triple-zeta basis on every atom moved 21 smaller cases' barriers by 1.2 kJ/mol (1.4%) on average, and by at most 4. The forces leave out the grid's response. Adding it, on a finer grid, moved 34 structures' free energies by 0.3 kJ/mol on average (0.4% of a typical barrier), and by at most 3.", "separate_reactants": {"about": "The zero of every level is the cluster alone at 1 mol/L, and the etchant together with its waters at 1 mol/L, each in the continuum. That leaves out the coming together of HF and H₂O₂ from a dilute bath, whose free energy is +10 kJ/mol by ωB97M-V at 1 mol/L, from three waters round each.", "cluster": {"centre": "Ge2", "centre's_charge": -0.1, "centre's_neighbours": [{"atoms": "Ge2–Ge5", "group": "GeH₃, which leaves", "length_ang": 2.438, "bond_order": 0.98, "charge": 0.29}, {"atoms": "Ge2–Ge1", "group": "GeH₃", "length_ang": 2.438, "bond_order": 0.98, "charge": 0.29, "angle_from_the_leaving_atom": 110}, {"atoms": "Ge2–Ge3", "group": "GeH₃", "length_ang": 2.438, "bond_order": 0.98, "charge": 0.29, "angle_from_the_leaving_atom": 110}, {"atoms": "Ge2–Ge4", "group": "GeH₃", "length_ang": 2.438, "bond_order": 0.98, "charge": 0.29, "angle_from_the_leaving_atom": 109}], "highest_filled_eV": -9.221, "lowest_empty_eV": 1.117}, "etchant_with_its_waters": {"molecules": "H₂O₂ + HF + 3 H₂O", "highest_filled_eV": -10.851}}, "mechanism": "oxidation in one step", "lowest_path_found": [{"point": "the reactants' complex", "molecules": "Ge₅H₁₂ + H₂O₂ + HF + 3 H₂O", "free_energy_at_25_C_kJ_per_mol": {"ωB97M-V": 23.5, "PBE0-D3(BJ)": 20.6, "r²SCAN-D4": 25.2, "LC-ωPBE-D3(BJ)": 20.0, "ωB97M-V in C-PCM": 46.8}, "energy_without_thermal_terms_by_ωB97M-V_kJ_per_mol": -26.2, "centre": "Ge2", "centre's_charge": -0.1, "centre's_neighbours": [{"atoms": "Ge2–Ge5", "group": "GeH₃, which leaves", "length_ang": 2.439, "bond_order": 0.98, "charge": 0.29}, {"atoms": "Ge2–Ge1", "group": "GeH₃", "length_ang": 2.439, "bond_order": 0.98, "charge": 0.29, "angle_from_the_leaving_atom": 111}, {"atoms": "Ge2–Ge3", "group": "GeH₃", "length_ang": 2.439, "bond_order": 0.98, "charge": 0.28, "angle_from_the_leaving_atom": 112}, {"atoms": "Ge2–Ge4", "group": "GeH₃", "length_ang": 2.442, "bond_order": 0.98, "charge": 0.29, "angle_from_the_leaving_atom": 108}]}, {"point": "saddle 1", "what": "Between the two ends of its descents, Ge2–O7 forms, Ge5–O7 forms, Ge2–Ge5 breaks, O6–O7 breaks and H26 moves from F8 to O6.", "unstable_mode_per_cm": "706i", "that_mode_mostly_changes": ["O6–H26", "F8–H26", "O6–O7"], "free_energy_at_25_C_kJ_per_mol": {"ωB97M-V": 165.2, "PBE0-D3(BJ)": 141.7, "r²SCAN-D4": 101.3, "LC-ωPBE-D3(BJ)": 192.1, "ωB97M-V in C-PCM": 174.1}, "energy_without_thermal_terms_by_ωB97M-V_kJ_per_mol": 116.4, "centre": "Ge2", "centre's_charge": -0.05, "centre's_neighbours": [{"atoms": "Ge2–Ge5", "group": "GeH₃(O), which leaves", "length_ang": 2.582, "bond_order": 0.72, "charge": 0.41}, {"atoms": "Ge2–Ge1", "group": "GeH₃", "length_ang": 2.456, "bond_order": 0.95, "charge": 0.3, "angle_from_the_leaving_atom": 96}, {"atoms": "Ge2–Ge3", "group": "GeH₃", "length_ang": 2.439, "bond_order": 0.96, "charge": 0.31, "angle_from_the_leaving_atom": 132}, {"atoms": "Ge2–Ge4", "group": "GeH₃", "length_ang": 2.45, "bond_order": 0.96, "charge": 0.29, "angle_from_the_leaving_atom": 100}, {"atoms": "Ge2–O7", "group": "OH(Ge)(O)", "length_ang": 2.601, "bond_order": 0.19, "charge": -0.4, "hydrogen_bonds_accepted": 0, "angle_from_the_leaving_atom": 54}], "other_changing_bonds": [{"atoms": "Ge5–O7", "length_ang": 2.349, "bond_order": 0.23}, {"atoms": "O6–O7", "length_ang": 1.762, "bond_order": 0.67}, {"atoms": "O6–H26", "length_ang": 1.197, "bond_order": 0.43}, {"atoms": "F8–H26", "length_ang": 1.152, "bond_order": 0.4}]}, {"point": "the products' complex", "molecules": "Ge₅H₁₂O + HF + 4 H₂O", "free_energy_at_25_C_kJ_per_mol": {"ωB97M-V": -325.2, "PBE0-D3(BJ)": -313.0, "r²SCAN-D4": -322.1, "LC-ωPBE-D3(BJ)": -325.8, "ωB97M-V in C-PCM": -307.4}, "energy_without_thermal_terms_by_ωB97M-V_kJ_per_mol": -378.4, "centre": "Ge2", "centre's_charge": 0.42, "centre's_neighbours": [{"atoms": "Ge2–Ge5", "group": "GeH₃(O), which leaves", "length_ang": 3.261, "bond_order": 0, "charge": 0.8}, {"atoms": "Ge2–Ge1", "group": "GeH₃", "length_ang": 2.449, "bond_order": 0.96, "charge": 0.27}, {"atoms": "Ge2–Ge3", "group": "GeH₃", "length_ang": 2.443, "bond_order": 0.97, "charge": 0.28}, {"atoms": "Ge2–Ge4", "group": "GeH₃", "length_ang": 2.446, "bond_order": 0.96, "charge": 0.27}, {"atoms": "Ge2–O7", "group": "O(Ge)", "length_ang": 1.857, "bond_order": 0.7, "charge": -0.87, "hydrogen_bonds_accepted": 2}]}], "barrier": {"at_25_C_kJ_per_mol": {"ωB97M-V": 165.2, "PBE0-D3(BJ)": 141.7, "r²SCAN-D4": 101.3, "LC-ωPBE-D3(BJ)": 192.1, "ωB97M-V in C-PCM": 174.1}, "range_over_the_methods_kJ_per_mol": 90.8, "that_range_as_percent_of_ωB97M-V's_barrier": 55, "by_ωB97M-V_it_runs": "from the separate reactants to saddle 1", "its_parts_by_ωB97M-V_kJ_per_mol": {"energy_in_a_vacuum": 109.4, "the_continuum": 7.0, "zero_point_energy": -6.0, "thermal_enthalpy": 1.6, "minus_T_times_entropy": 53.3}, "the_same_rise_by_the_structures'_B3LYP-D4_kJ_per_mol": 131.9}, "rates": [{"celsius": 25, "barrier_by_ωB97M-V_kJ_per_mol": 165.2, "log10_of_the_rate_per_second_with_1_mol_per_L_of_etchant_with_its_parts_together": {"ωB97M-V": -16.2, "PBE0-D3(BJ)": -12.0, "r²SCAN-D4": -5.0, "LC-ωPBE-D3(BJ)": -20.9, "ωB97M-V in C-PCM": -17.7}}, {"celsius": 80, "barrier_by_ωB97M-V_kJ_per_mol": 175.4, "log10_of_the_rate_per_second_with_1_mol_per_L_of_etchant_with_its_parts_together": {"ωB97M-V": -13.1, "PBE0-D3(BJ)": -9.6, "r²SCAN-D4": -3.6, "LC-ωPBE-D3(BJ)": -17.1, "ωB97M-V in C-PCM": -14.4}}], "net_reaction": {"about": "That bond's reaction with the neutral reagent, between separate molecules in the continuum with no explicit water, each at 1 mol/L but for water, which is pure. The path's own products may differ from these, as by taking up water. Against eight measured equilibria, ωB97M-V's net reactions are 28 kJ/mol (109%) too favourable for the four in which HF replaces a borate's OH, and 6 (47%) off on average for the rest.", "smiles": "OO + [GeH3][Ge]([GeH3])([GeH3])[GeH3] >> O + [GeH3][O][Ge]([GeH3])([GeH3])[GeH3]", "free_energy_at_25_C_kJ_per_mol": {"ωB97M-V": -328.9, "PBE0-D3(BJ)": -312.3, "r²SCAN-D4": -323.1, "LC-ωPBE-D3(BJ)": -325.6, "ωB97M-V in C-PCM": -322.5}, "energy_without_thermal_terms_by_ωB97M-V_kJ_per_mol": -340.6}, "starts_in_the_search": 13438, "doubts": ["Some of these results are doubtful; see the notes after them."], "series": ["Ge–GeH₃, with H or GeH₃ on the centre, in which what changes is the number of GeH₃ groups on the centre", "Ge–GeH₃, with OH or GeH₃ on the centre, in which what changes is the number of GeH₃ groups on the centre", "Ge–GeH₃, with F or GeH₃ on the centre, in which what changes is the number of GeH₃ groups on the centre", "Ge–GeH₃, with GeH₃ or OGeH₃ on the centre, in which what changes is the number of OGeH₃ groups on the centre", "Ge(GeH₃)₃–GeH₃ with each etchant"], "structures_ang": {"the separate cluster": ["Ge 1.900 -1.438 0.512", "Ge -0.003 -0.001 0.003", "Ge -2.070 -1.262 0.287", "Ge 0.167 0.778 -2.301", "Ge 0.001 1.920 1.503", "H 1.839 -1.941 1.971", "H 1.923 -2.671 -0.418", "H 3.230 -0.673 0.327", "H -2.196 -1.788 1.734", "H -2.112 -2.474 -0.669", "H -3.300 -0.376 -0.009", "H 0.114 -0.409 -3.287", "H -0.993 1.739 -2.645", "H 1.496 1.531 -2.528", "H 1.305 2.733 1.352", "H -1.187 2.859 1.193", "H -0.115 1.471 2.976"], "the reactants' complex": ["Ge 0.036 -3.757 0.255", "Ge 1.083 -1.736 -0.622", "Ge -0.602 -0.314 -1.665", "Ge 2.685 -2.395 -2.344", "Ge 2.314 -0.566 1.128", "O -1.919 1.973 2.071", "O -0.632 2.527 2.397", "F -1.320 3.687 -1.654", "O 0.663 2.869 0.076", "O -3.060 2.942 -0.164", "O -1.467 -0.651 2.233", "H -1.101 -3.424 1.245", "H 1.071 -4.635 0.992", "H -0.565 -4.590 -0.898", "H -1.368 -1.117 -2.739", "H -1.626 0.213 -0.641", "H 0.063 0.894 -2.358", "H 3.373 -1.157 -2.962", "H 3.785 -3.306 -1.756", "H 1.983 -3.167 -3.483", "H 3.535 -1.401 1.571", "H 1.450 -0.300 2.381", "H 2.828 0.797 0.614", "H -1.761 0.984 2.104", "H -0.183 2.621 1.508", "H -3.624 3.676 0.128", "H 0.041 3.132 -0.634", "H 1.087 2.056 -0.244", "H -2.630 2.584 0.661", "H -2.078 3.390 -1.031", "H -1.529 -1.063 1.355", "H -0.534 -0.765 2.478"], "saddle 1": ["Ge -0.681 3.903 -1.148", "Ge -0.625 1.697 -0.070", "Ge 1.380 1.647 1.317", "Ge -2.594 1.340 1.343", "Ge -1.323 0.359 -2.165", "O 1.917 -1.494 -1.465", "O 0.657 -0.317 -1.099", "F 3.224 -1.728 0.472", "O 1.581 -2.488 2.403", "O 0.144 -3.524 -1.474", "O -0.442 -1.938 0.707", "H -1.974 4.080 -1.969", "H -0.623 4.991 -0.054", "H 0.534 4.075 -2.082", "H 1.422 0.375 2.182", "H 2.643 1.713 0.437", "H 1.362 2.877 2.252", "H -2.589 2.355 2.507", "H -2.578 -0.084 1.942", "H -3.893 1.514 0.531", "H -1.765 -1.104 -2.025", "H -2.622 1.210 -2.319", "H -0.442 0.616 -3.396", "H 1.340 -2.307 -1.551", "H 0.246 -0.882 -0.365", "H 2.565 -1.602 -0.465", "H 2.262 -2.200 1.745", "H 1.637 -1.836 3.119", "H 0.496 -4.392 -1.225", "H -0.246 -3.154 -0.651", "H -1.230 -1.573 1.139", "H 0.217 -2.129 1.427"], "the products' complex": ["Ge -0.767 -3.547 0.416", "Ge -0.054 -1.634 -0.935", "Ge -1.919 -0.608 -2.134", "Ge 1.847 -2.113 -2.398", "Ge 1.908 -0.533 1.425", "O -1.586 0.969 1.560", "O 0.514 -0.327 0.256", "F 1.644 3.373 0.945", "O 0.639 2.130 -0.815", "O -0.038 2.776 3.022", "O -1.969 2.759 -0.461", "H 0.426 -4.426 0.841", "H -1.748 -4.414 -0.401", "H -1.486 -3.042 1.684", "H -2.479 -1.645 -3.130", "H -3.044 -0.198 -1.163", "H -1.457 0.633 -2.921", "H 1.446 -3.180 -3.436", "H 2.288 -0.835 -3.141", "H 3.041 -2.644 -1.578", "H 1.484 0.221 2.691", "H 3.139 0.094 0.753", "H 2.077 -2.042 1.656", "H -0.889 0.436 1.114", "H -0.316 2.411 -0.818", "H 0.476 2.291 3.686", "H 1.208 2.821 0.146", "H 0.613 1.189 -0.484", "H -1.076 1.578 2.143", "H 0.616 3.017 2.330", "H -2.564 2.394 -1.133", "H -1.975 2.096 0.278"]}, "notes_on_the_results": {"doubts": ["The structures' own method gives a barrier 33 kJ/mol lower, so ωB97M-V's own saddle may lie elsewhere."]}, "run_times": ["search by a learned potential (OrbMol-v2) plus a model of solvation, 3 runs (32 atoms): 517 to 1,186 s each on 32 vCPUs (AMD EPYC).", "convergence of saddles, with the descents to their ends, by B3LYP-D4 in C-PCM water, in PySCF, 2 runs (32 atoms): 2,250 to 2,831 s each on 16 vCPUs (AMD EPYC, Intel Xeon).", "relaxation of the lowest candidates by B3LYP-D4 in C-PCM water, in PySCF, 2 runs (32 atoms): 857 to 895 s each on 16 vCPUs (AMD EPYC).", "vibrations by B3LYP-D4 in C-PCM water, in PySCF, 3 runs (32 atoms): 1,334 to 2,128 s each on 32 vCPUs (AMD EPYC, Intel Xeon).", "def2-TZVPD single points in PySCF, in four functionals in SMD water, and in ωB97M-V also in C-PCM and a vacuum, 4 runs (32 atoms): 1,140 to 1,898 s each on 8 vCPUs (AMD EPYC, Intel Xeon).", "search by a learned potential (OrbMol-v2) plus a model of solvation, 4 runs (15 to 18 atoms): 38 to 381 s each on 16 vCPUs (AMD EPYC).", "relaxation of the lowest candidates by B3LYP-D4 in C-PCM water, in PySCF, 2 runs (17 to 18 atoms): 110 to 352 s each on 8 vCPUs (AMD EPYC).", "vibrations by B3LYP-D4 in C-PCM water, in PySCF, 2 runs (17 to 18 atoms): 482 to 537 s each on 16 vCPUs (AMD EPYC).", "relaxation of the lowest candidates by B3LYP-D4 in C-PCM water, in PySCF, 4 runs (3 to 15 atoms): 17 to 161 s each on 4 vCPUs (AMD EPYC).", "vibrations by B3LYP-D4 in C-PCM water, in PySCF, 4 runs (3 to 15 atoms): 7 to 336 s each on 4 vCPUs (AMD EPYC).", "def2-TZVPD single points in PySCF, in four functionals in SMD water, and in ωB97M-V also in C-PCM and a vacuum, 6 runs (3 to 18 atoms): 18 to 610 s each on 4 vCPUs (AMD EPYC).", "search by a learned potential (OrbMol-v2) plus a model of solvation, 2 runs (3 to 4 atoms): 10 to 60 s each on 4 vCPUs (AMD EPYC)."]}